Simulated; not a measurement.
{"property": "XPS core-level shifts at a defect", "host": "monoclinic ZrO₂", "formula": "ZrO2", "space_group": "P2_1/c", "defect": "La on a site of Zr next to N on a site of O", "symbol": "La_Zr–N_O(0)", "charge": 0, "series": ["Core-level shifts of N in monoclinic ZrO₂", "Core-level shifts of the host's atoms around a guest on a site of Zr next to N on a site of O in monoclinic ZrO₂"], "method": "Every value is calculated by DFT, and not measured, in the plane-wave PAW program VASP 6.6.1. The cell has 144 sites, on a lattice from r²SCAN in our DFT code, with one mean-value k-point, a cutoff of 410 eV and the PAW files La, N, O and Zr_sv. The start is the lowest state of this charge in an earlier search of many sites, shapes and spins, in r²SCAN and HSE06. Its relaxation is in the meta-GGA r²SCAN, as a closed shell. That state's bonds, charges and core levels are used to choose at most three atoms, within 5.5 Å of the defect. On that structure, r²SCAN, the screened hybrid HSE06 and the GGA PBEsol give each one's binding energy as the difference of two total energies (ΔSCF), without and with a whole core hole. Its electron leaves the cell, the valence electrons relax, and the atoms and the other core electrons are held. The hole has no spin, and there is no spin–orbit coupling. Such an energy holds a constant of the PAW file, so only its shift is given, from a reference in the same supercell. Our own code aligns each cell with the perfect one by its far atoms' core levels, and takes out the potential of a charged defect's images, as Kumagai and Oba's point charges (Phys. Rev. B 89, 195205) in the crystal's calculated static permittivity. Bader charges are from critic2, with the smooth valence density summed in the whole density's basins, so they can differ from all-electron ones. The warm-ups start from neutral atoms' density, which in a charged cell draws a harmless warning from VASP's mixer (BRMIX).", "definitions": "A positive shift is to a higher binding energy. It's that between two peaks of one sample, with one Fermi level, in the limit of few defects. A defect that moves the Fermi level also moves all the peaks together, which isn't counted. A charged defect's own potential is counted, with no screening by free carriers or by a nearby defect of the other sign. The initial-state part is from the Kohn–Sham core level in the ground state, and the screening part is the rest, which is negative where the electrons screen the hole better than at the reference. The final state is the one that an SCF with a closed shell reached, and there are no satellites, widths or intensities. Few atoms lie beside a dilute defect, so a shift doesn't show that its peak could be seen. A small v is a vacancy.", "lab_check": "This method missed its lab check, whose mark was a mean miss of 25%. On 36 shifts of a host's atom with one or two known bonds changed, r²SCAN's mean miss was 0.63 eV, or 56% of the measured shifts' mean size (59% in HSE06 and 52% in PBEsol). Of the 34 that were measured at 0.3 eV or more, it gave 33 the right sign and 1 almost no shift, but it gave the smaller shift of Si–H in silicon the wrong sign. All are lines of O, C, Si, Ge or As, so no metal's line was checked, and none was measured at a lone defect in a bulk crystal. They are of the same bond at a surface, at an interface or in a film, where its strain, screening and charge differ. Our shift was too large in 13 of the 14 where our defect was charged (mostly O–H), and too small in 15 of the 22 where it was neutral. On 6 shifts between two forms of a guest, mostly in heavily doped or implanted samples, r²SCAN's mean miss was 2.55 eV (89%), with every sign right. Most of that miss is from two shifts in SiO₂ between forms of opposite charge, which it made about 2.5 times too large.", "known_error": "In our tests in r²SCAN, a cell about twice as large moved 35 shifts at 16 charged defects by a mean 0.02 eV (1.5% of their mean size) and at most 0.08, and 12 shifts at 6 neutral ones by a mean 0.04 eV (6%) and at most 0.15, at a deep defect in silicon. A cutoff of 600 eV with harder PAW files for the light elements moved 20 shifts by a mean 0.01 eV (0.7%). Like atoms' core levels in the perfect cells differ by up to 0.04 eV, and mostly by under 0.01, so a shift of under 0.1 eV means little. Searching 61 defects again, with three times the random moves, found a lower state at 7 of their 183 stable charges (4%).", "notes": ["La's own line isn't given, as charge that falls into its 4f shell splits that line."], "lines": [{"line": "N 1s", "atom": "N2", "which": "the defect's own N", "neighbours_in_r²SCAN": "1 O at 1.52 Å, 3 Zr at 2.11 to 2.38 Å and 1 La at 2.48 Å", "Bader_charge_in_r²SCAN_e": -1.01, "against": "the line of N_O(-1) in the same crystal", "shift_eV": {"r²SCAN": 2.95, "HSE06": 3.02, "PBEsol": 2.83}, "agreement_between_methods": "The three methods agree on the sign. They span 0.19 eV, or 6% of their mean size.", "parts_in_r²SCAN_eV": {"initial_state": 2.57, "screening": 0.38}, "alignment_and_images_included_in_r²SCAN_eV": 0.22, "reference_sites_in_r²SCAN": [{"neighbours": "4 Zr at 2.11 to 2.19 Å and 4 O at 2.59 to 2.72 Å", "Bader_charge_e": -1.68}], "shift_in_r²SCAN_in_a_cell_of_288_sites_eV": 2.98}, {"line": "O 1s", "atom": "O7", "which": "the O whose bonds the defect changes most, or one of several such, which is on or near a site of its own, 2.3 Å from the nearest part of the defect", "neighbours_in_r²SCAN": "2 Zr at 1.99 to 2.10 Å and 1 La at 2.29 Å", "Bader_charge_in_r²SCAN_e": -1.29, "against": "the line of O on the same kind of site in the perfect crystal", "shift_eV": {"r²SCAN": -0.41, "HSE06": -0.44, "PBEsol": -0.38}, "shift_from_the_mean_line_of_all_its_sites_eV": {"r²SCAN": -0.64, "HSE06": -0.69, "PBEsol": -0.61}, "agreement_between_methods": "The three methods agree on the sign. They span 0.06 eV, or 15% of their mean size.", "parts_in_r²SCAN_eV": {"initial_state": -0.41, "screening": 0.0}, "alignment_and_images_included_in_r²SCAN_eV": 0.07, "reference_sites_in_r²SCAN": [{"share": 0.5, "neighbours": "4 Zr at 2.15 to 2.27 Å", "Bader_charge_e": -1.36, "shift_from_the_mean_eV": 0.22}, {"is_this_atom's": true, "share": 0.5, "neighbours": "3 Zr at 2.05 to 2.16 Å", "Bader_charge_e": -1.3, "shift_from_the_mean_eV": -0.22}], "shift_in_r²SCAN_in_a_cell_of_288_sites_eV": -0.41}, {"line": "Zr 3d", "atom": "Zr4", "which": "the Zr whose bonds the defect changes most, or one of several such, which is on or near a site of its own, 2.1 Å from the nearest part of the defect", "neighbours_in_r²SCAN": "6 O at 2.02 to 2.35 Å and 1 N at 2.11 Å", "Bader_charge_in_r²SCAN_e": 2.59, "against": "the line of Zr in the perfect crystal", "shift_eV": {"r²SCAN": -0.37, "HSE06": -0.37, "PBEsol": -0.34}, "agreement_between_methods": "The three methods agree on the sign. They span 0.03 eV, or 8% of their mean size.", "parts_in_r²SCAN_eV": {"initial_state": -0.3, "screening": -0.07}, "alignment_and_images_included_in_r²SCAN_eV": 0.07, "reference_sites_in_r²SCAN": [{"neighbours": "7 O at 2.05 to 2.27 Å", "Bader_charge_e": 2.66}], "shift_in_r²SCAN_in_a_cell_of_288_sites_eV": -0.35}], "structure_in_r²SCAN": {"shape": "One La lies on a 7-fold site of Zr, with 6 O at 2.24 to 2.45 Å and 1 N at 2.48 Å. One N lies 0.67 Å from a 4-fold site of O, with 1 O at 1.52 Å, 3 Zr at 2.11 to 2.38 Å and 1 La at 2.48 Å. Those two atoms are 2.48 Å apart. The site of O that holds N is of kind 1 of 2, which has 4 Zr at 2.15 to 2.27 Å in the perfect crystal.", "largest_force_eV_per_Å": 0.04, "triplet_above_the_closed_shell_at_this_structure_and_k_point_eV": 3.23, "nearest_and_most_shifted_atoms": {"columns": "atom, x, y and z (Å from the defect's middle), Bader charge (e), and initial-state shift (eV; N 1s, O 1s and Zr 3d) from its own site in the perfect crystal, or for one of the defect's own atoms from its reference", "rows": ["La1 -0.627 -0.744 -0.765 +2.13 –", "N2 0.627 0.744 0.765 -1.01 +2.57", "O3 1.890 1.192 1.478 -0.92 +1.98", "Zr4 1.712 1.868 -0.651 +2.59 -0.30", "Zr5 1.136 -0.657 2.329 +2.60 -0.30", "O6 -2.537 0.298 -1.308 -1.29 -0.27", "O7 -1.857 -2.562 -0.124 -1.29 -0.41", "Zr8 -0.997 2.173 1.753 +2.63 +0.04", "O9 1.041 -2.061 -1.939 -1.35 -0.28", "O10 -1.442 -1.576 -2.898 -1.29 -0.27", "O11 0.580 0.807 -2.200 -1.35 -0.05", "O12 0.546 -2.099 0.909 -1.35 -0.21", "O13 0.520 3.377 0.697 -1.35 -0.12", "O14 -0.435 0.638 3.206 -1.36 -0.11", "O15 2.843 0.256 -1.203 -1.30 -0.01", "O16 -1.768 2.777 -0.178 -1.31 +0.02", "Zr17 4.159 2.220 1.747 +2.64 +0.39"]}, "references": {"N_O(-1)": "One N lies on a 4-fold site of O, with 4 Zr at 2.11 to 2.19 Å and 4 O at 2.59 to 2.72 Å. The site of O that holds N is of kind 1 of 2, which has 4 Zr at 2.15 to 2.27 Å in the perfect crystal."}, "primitive_cell_Å": ["5.1534 0.0000 -0.0098", "0.0000 5.2249 0.0000", "-0.8617 0.0000 5.2606"], "supercell_matrix": [[-1, -2, -1], [1, -2, 1], [-2, 1, 1]], "nearest_image_Å": 12.5}, "run_times": ["r²SCAN relaxation in VASP, with core levels and a triplet's single point, 2 runs (144 atoms): 720 to 2,199 s each on 16 vCPUs (AMD EPYC, Intel Xeon).", "r²SCAN relaxation of the perfect cell in VASP, with core levels and Bader charges (144 atoms): 405 s on 16 vCPUs (AMD EPYC).", "r²SCAN single point in VASP, and its Bader charges in critic2, 3 runs (144 atoms): 221 to 436 s each on 16 vCPUs (AMD EPYC).", "r²SCAN single points without a core hole and with each, in VASP, from a semilocal warm-up, 4 runs (144 atoms): 501 to 1,414 s each on 16 vCPUs (AMD EPYC).", "HSE06 single point without a core hole, in VASP, from a semilocal warm-up, 3 runs (144 atoms): 1,351 to 2,317 s each on 16 vCPUs (AMD EPYC, Intel Xeon).", "HSE06 single point with a core hole, in VASP, from a semilocal warm-up, 7 runs (144 atoms): 850 to 2,042 s each on 16 vCPUs (AMD EPYC).", "PBEsol single points without a core hole and with each, in VASP, from a semilocal warm-up, 4 runs (144 atoms): 239 to 691 s each on 16 vCPUs (AMD EPYC).", "PBEsol single point without a core hole, in VASP, from a semilocal warm-up (144 atoms): 140 s on 16 vCPUs (AMD EPYC).", "r²SCAN relaxation in VASP, with core levels and a triplet's single point, 2 runs (288 atoms): 2,286 to 6,903 s each on 32 vCPUs (AMD EPYC, Intel Xeon).", "r²SCAN relaxation of the perfect cell in VASP, with core levels (288 atoms): 1,316 s on 32 vCPUs (AMD EPYC).", "r²SCAN single points without a core hole and with each, in VASP, from a semilocal warm-up, 4 runs (288 atoms): 1,032 to 3,906 s each on 32 vCPUs (AMD EPYC, Intel Xeon)."]}